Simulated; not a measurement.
{"formula": "CaSiTeO6", "space_group": "P-31c", "property": "band gap under pressure", "method": {"name": "r²SCAN, from cells of slightly less and more volume with the shape and atoms relaxed, at 0 K", "program": "dft", "known_error": "In our tests of r²SCAN on nine mostly stiff crystals without moments, the gap's dE/d ln V was on average 1.0 eV from the measured one and its dE/dP 7 meV per GPa, though a soft crystal's error per GPa can be many times that."}, "notes": ["The slopes leave out spin–orbit coupling, which can change them.", "The remaining notes are on the crystal's structure and ground state.", "The gap in r²SCAN is typically 20 to 30% too narrow, by our tests."], "structure": {"cell": {"a": 4.922, "c": 10.139}, "sites": [["Ca", "2b", 0, 0, 0], ["Si", "2c", "1/3", "2/3", 0.25], ["Te", "2d", "2/3", "1/3", 0.25], ["O", "12i", 0.0193, 0.385, 0.1482]], "relaxed_in": "r²SCAN", "starting_structure": "a calculated one from the Alexandria database"}, "values": {"gap_slope_with_pressure_meV_per_GPa": 42.2, "gap_slope_with_log_volume_eV": -4.92, "least_direct_gap_slope_with_log_volume_eV": -5.19, "hydrostatic_bulk_modulus_GPa": 117}, "ground_state": {"method": "r²SCAN", "program": "dft", "energy_above_hull_meV_per_atom": 8, "band_gap_eV": 4.32, "band_gap_with_spin_orbit_eV": 4.33, "magnetic_order": "none"}, "notes_on_the_results": {"notes": ["With 2% less and more volume (steps of 0.02 in ln V), and the shape and atoms relaxed, the pressure changes by +2.44 and −2.22 GPa, which is a bulk modulus of 117 GPa. Each 1% of volume changes a by 0.17% and c by 0.65%.", "The r²SCAN gap changes by +99 meV when squeezed and by −97 meV when stretched, so dE/d ln V is −4.92 eV and dE/dP is 42.2 meV per GPa.", "The least direct gap changes by +105 meV when squeezed and by −103 meV when stretched, so its dE/d ln V is −5.19 eV and its dE/dP is 44.5 meV per GPa."]}, "run_times": {"this_property": ["r²SCAN relaxation in a fixed cell, 5 runs (18 atoms, 256 k-points): from 8 s (2 steps) to 13 s (4 steps) on 16 vCPUs (AMD EPYC), summing to 51 s.", "r²SCAN single point with band energies, 3 runs (18 atoms, 48 k-points, bands at 30 k-points): 12 to 16 s each on 4 vCPUs (AMD EPYC), summing to 41 s.", "Together these used 16 vCPU-minutes."]}}